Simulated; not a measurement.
{"formula": "Y5AgS8", "space_group": "I-4", "property": "electronic permittivity and Born charges", "method": {"name": "HSE06 perturbation theory, with the ions held, on the structure from r²SCAN", "program": "dft", "known_error": "In our tests of HSE06 on 19 crystals without moments, the electronic permittivity was typically 2% from the measured one, and at worst 35% too low."}, "notes": ["The indices and the reflectance, at normal incidence, hold well below the gap and above the vibrations, and the polarisability is by Clausius and Mossotti's relation. A single permittivity is a mean over directions, and the single index and the reflectance follow from the mean electronic permittivity. The principal indices are listed lowest first, and the birefringence is their spread.", "Tensors have x along a and y in the plane of a and b, and a Born tensor is that of the atom at its site's listed position, with a row for each direction of the field. An element's sites are numbered in the structure's order.", "The structure's stability wasn't tested in HSE06.", "The remaining notes are on the crystal's structure and ground state.", "r²SCAN puts Cu's and Ag's filled d levels too high, so such a compound's gap is typically 0.6 to 1.1 eV too narrow, and can close."], "values": {"electronic_permittivity": 7.15, "refractive_index": 2.67, "principal_refractive_indices": [2.666, 2.678, 2.678], "birefringence": 0.012, "reflectance_below_the_gap": 0.208, "electronic_polarisability_Å3_per_formula_unit": 46.7, "electronic_permittivity_tensor": [[7.17, 0, 0], [0, 7.17, 0], [0, 0, 7.11]], "born_charges_e": [{"site": "Ag", "mean": 1.42, "tensor": [[1.51, -0.1, 0], [0.1, 1.51, 0], [0, 0, 1.23]]}, {"site": "Y1", "mean": 3.87, "tensor": [[3.76, -0.07, 0], [0.07, 3.76, 0], [0, 0, 4.09]]}, {"site": "Y2", "mean": 4.0, "tensor": [[3.96, -0.19, 0], [-0.18, 4.01, -0.04], [0.01, 0.08, 4.05]]}, {"site": "S1", "mean": -2.67, "tensor": [[-2.93, -0.02, -0.2], [-0.04, -2.18, -0.3], [-0.23, -0.21, -2.92]]}, {"site": "S2", "mean": -2.65, "tensor": [[-2.82, 0.27, 0.17], [0.2, -2.67, 0.09], [0.34, 0.1, -2.46]]}]}, "structure": {"cell": {"a": 8.346, "c": 8.357}, "sites": [["Ag", "2a", 0, 0, 0], ["Y", "2c", 0, 0.5, 0.25], ["Y", "8g", 0.1378, 0.2531, 0.6317], ["S", "8g", 0.0675, 0.3185, 0.9465], ["S", "8g", 0.0715, 0.1884, 0.3199]], "relaxed_in": "r²SCAN", "starting_structure": "a calculated one from the Alexandria database"}, "ground_state": {"method": "r²SCAN", "program": "dft", "energy_above_hull_meV_per_atom": 49, "magnetic_order": "none"}, "run_times": {"this_property": ["HSE06 single point (14 atoms, 3×3×3 k-mesh): 24 s on 16 vCPUs (AMD EPYC).", "HSE06 DFPT permittivity and Born charges with their ground state (14 atoms, 3×3×3 k-mesh, further k-points of its own for the field's response): 51 s on 32 vCPUs (Intel Xeon).", "Together these used 34 vCPU-minutes."]}}